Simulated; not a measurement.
{"formula": "Mg14AlSb", "space_group": "P-6m2", "property": "electric field gradients and quadrupole couplings", "method": {"name": "r²SCAN", "program": "dft", "known_error": "In our tests on 74 crystals, 83 quadrupole couplings of various elements lay typically 10% from the measured ones, and within 25% four times in five, though small ones can be far off."}, "notes": ["The gradients are for atoms at rest. Vzz is the tensor's principal value of largest size. A coupling is the size of eQVzz/h, for the isotope's tabulated quadrupole moment Q (Stone, IAEA, INDC(NDS)-0833, 2021). A site's number counts its element's sites in the structure's order.", "Spin–orbit coupling is left out, which can move the gradients at and beside Sb. In our tests it moved some heavy elements' by next to nothing, and Bi's in Bi₂Se₃ by over half."], "caution": "Some of these results are doubtful; see the notes after them.", "values": {"sites": {"Mg1": {"Vzz_1e21_V_per_m2": 0.09, "asymmetry": 0.0, "isotope": "25Mg", "quadrupole_coupling_size_MHz": 0.455, "highest_NQR_line_MHz": 0.137}, "Mg2": {"Vzz_1e21_V_per_m2": -0.18, "asymmetry": 0.66, "isotope": "25Mg", "quadrupole_coupling_size_MHz": 0.873, "highest_NQR_line_MHz": 0.244}, "Mg3": {"Vzz_1e21_V_per_m2": 0.83, "asymmetry": 0.32, "isotope": "25Mg", "quadrupole_coupling_size_MHz": 4.0, "highest_NQR_line_MHz": 1.18}, "Mg4": {"Vzz_1e21_V_per_m2": 0.5, "asymmetry": 0.67, "isotope": "25Mg", "quadrupole_coupling_size_MHz": 2.38, "highest_NQR_line_MHz": 0.666}, "Al": {"Vzz_1e21_V_per_m2": null}, "Sb": {"Vzz_1e21_V_per_m2": 7.26, "asymmetry": 0.0, "Vzz_axis": "along c", "isotope": "121Sb", "quadrupole_coupling_size_MHz": 95.3, "highest_NQR_line_MHz": 28.6}}}, "structure": {"cell": {"a": 6.299, "c": 10.293}, "sites": [["Mg", "2g", 0, 0, 0.2499], ["Mg", "3j", 0.8339, 0.1661, 0], ["Mg", "3k", 0.8337, 0.1663, 0.5], ["Mg", "6n", 0.4999, 0.5001, 0.2451], ["Al", "1c", "1/3", "2/3", 0], ["Sb", "1d", "1/3", "2/3", 0.5]], "relaxed_in": "r²SCAN", "starting_structure": "a calculated one from the Materials Project"}, "ground_state": {"method": "r²SCAN", "program": "dft", "energy_above_hull_meV_per_atom": 59, "magnetic_order": "none"}, "notes_on_the_results": {"notes": ["In 10²¹ V/m², Vzz comes out as +0.01 (asymmetry 0.00) at Al. That isn't given as a value, since it changes much with the k-points.", "At Sb, a coarser mesh of k-points changes the gradient by 8%.", "By Löwdin's projections, Sb's p orbital along the axis of Vzz holds 1.52 electrons, and the two across it 1.59 each on average. These counts move charge from anions to cations, so they compare only between sites with like neighbours, and to about 0.03 electron. In our tests an imbalance of under 0.2 electron followed the gradient poorly.", "At Mg1, Mg2, Mg3 and Mg4, a coarser mesh of k-points may change the gradient by up to a quarter, or by 0.04 × 10²¹ V/m² where it is small.", "The remaining notes are on the crystal's structure and ground state.", "Learned potentials relaxed some other structures of this formula and put them higher, and DFT didn't calculate them, so one may still be lower."]}, "run_times": {"this_property": ["r²SCAN single point with electric field gradients (16 atoms, 700 k-points): 19 s on 16 vCPUs (Intel Xeon).", "r²SCAN single point with electric field gradients (16 atoms, 320 k-points): 41 s on 4 vCPUs (Intel Xeon).", "r²SCAN single point (16 atoms, 847 k-points): 39 s on 16 vCPUs (Intel Xeon).", "Together these used 18 vCPU-minutes."]}}